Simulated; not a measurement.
{"formula": "WO3", "space_group": "P4/nmm", "property": "a calculation that gave no result", "of": {"calculation": "a search for hops corrected by DFT", "settings": {"ion": "O", "by": "vacancy", "directions": 1}}, "method": {"name": "a search for hops corrected by DFT, for the crystal as relaxed in r²SCAN", "program": "UPET 0.3.1, and the DFT code"}, "notes": ["The remaining notes are on the crystal's structure and ground state.", "A real form can lie above another if it is made at high pressure or temperature. DFT can also misrank two forms, as r²SCAN puts rutile above anatase, and hcp Co above bcc."], "caution": "The crystal's structure or ground state is in some doubt; see the notes after the results.", "structure": {"origin_choice": 2, "cell": {"a": 5.3, "c": 3.97}, "sites": [["W", "2c", 0.25, 0.25, 0.0702], ["O", "2c", 0.25, 0.25, 0.5083], ["O", "4d", 0, 0, 0]], "relaxed_in": "r²SCAN", "starting_structure": "a calculated one from the Materials Project"}, "ground_state": {"method": "r²SCAN", "program": "dft", "energy_above_hull_meV_per_atom": 10, "magnetic_order": "none"}, "notes_on_the_results": {"notes": ["No barrier is given for O by vacancies, since one candidate hop's saddle wasn't reached or wasn't sought, and the learned potential's rough energy halfway along it leaves open that this hop gives a lower path. The search ran in the learned potential PET-MAD, in a supercell of 64 atoms that repeats every 10.6 Å, with the crystal's lattice held. The vacancy is made by removing O²⁻, against a uniform background charge. In PET-MAD the perfect supercell is slightly unstable: relaxed from small random shifts, its atoms end up to 0.20 Å from their sites, and its energy falls by 6.0 meV per atom, or 0.38 eV in all. The hops are those of the distorted supercell, with one of each kind standing for the rest. As the potential relaxes it in this supercell, without DFT, the vacancy is lowest at O1. It is 0.62 eV higher at O2. In r²SCAN, O1 is the lowest, and O2 is 0.51 eV higher. Energies are counted from the vacancy's lowest form, and the potential's values, in the same supercell, are in brackets. Those come from structures that the potential relaxed and DFT didn't. The vacancy's hop calculated in r²SCAN is one from O1 to O2, of 2.75 Å along ⟨112⟩, with its saddle at 0.51 eV (0.62). The potential's own energies, on structures that it relaxed and DFT didn't, give 0.62 eV in this supercell. Taken as they stand, DFT's give a path in the ab plane at 0.51 eV. That figure fails a check, so it may be far off, and doesn't count as a value. In the supercell the potential has 0.62 eV for the saddle that limits its own easiest path, and on the same structures, with no atom moved, a second potential, PET-OMat, has 1.08 eV.", "The remaining notes are on the crystal's structure and ground state.", "The crystal lies 10 meV per atom above another structure of this formula, a measured one (COD 2106293) in space group P-1.", "At its size, the gap in r²SCAN is typically 20 to 40% too narrow, by our tests, and can be under half the real one."]}, "run_times": {"this_calculation": ["The learned potential PET-MAD, relaxations and nudged elastic bands for a vacancy's hops (63 atoms, at least 2 paths, minima and saddles relaxed again with 319 atoms): 11 min on 16 vCPUs (AMD EPYC).", "The learned potential PET-MAD, finite-difference Hessian to precondition DFT's steps, 3 runs (63 atoms): 38 to 55 s each on 4 vCPUs (AMD EPYC), summing to 2.2 min.", "r²SCAN single point, 15 runs (63 atoms, 2×2×2 k-mesh, charged cell): 11 to 30 s each on 16 vCPUs (AMD EPYC), summing to 3.8 min.", "Together these used 4.0 vCPU-hours."]}}